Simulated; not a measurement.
{"formula": "Ba7In4", "space_group": "P-6m2", "property": "orbital make-up of the electronic states", "method": {"name": "r²SCAN, with Löwdin's projections of the states", "program": "our DFT code", "known_error": "In our tests on 61 crystals, our DFT code and VASP agreed within 0.05 eV on a centre and 1 point on a share nine times in ten, but another choice of orbitals often changes a share by 10 to 60% of itself, and typically moves a centre by 0.1 eV, or by 0.3 for an early metal's d and 0.7 for a metal's p."}, "notes": ["Our DFT code projects the states on free atoms' orbitals, made orthogonal by Löwdin's method, and our own script averages over energy, so counts and shares are approximate.", "A shell's centre is the mean energy of the middle 80% of its filled states, over all its element's atoms, and its marks are the means around their 10% and 90% points. Its count includes its share of the bonds, so a formally empty shell has one too.", "Energies are from the Fermi level, and states are counted down to −17 eV. A shell may have gaps between its marks, so its centre is a mean and needn't be a level. Weight in a distant band can pull a mark far out, and the centre too.", "Densities of states are of both spins, and are converged to about 5%, except beside narrow peaks and in dips. Those at the Fermi level are averaged over about 0.1 eV, so beside a steep edge they take in its tail.", "The rest of the states lies in shells that aren't named, such as most elements' outer s, or in no orbital, as between the atoms. Most metals' empty p shells aren't projected on, so their neighbours' counts and shares take in part of that weight.", "The empty d shell of Ba is projected on for the shares, and not for the counts.", "The d shell of Ba is wide enough to take in part of the neighbours' states, so its weight at the Fermi level can be too high.", "These states are calculated without spin–orbit coupling, which would split Ba 5p and In 5p."], "caution": "The crystal's structure or ground state is in some doubt; see the notes after the results.", "structure": {"cell": {"a": 9.734, "c": 6.096}, "sites": [["Ba", "1a", 0, 0, 0], ["Ba", "3j", 0.5318, 0.4682, 0], ["Ba", "3k", 0.1844, 0.8156, 0.5], ["In", "1c", "1/3", "2/3", 0], ["In", "3k", 0.7729, 0.2271, 0.5]], "relaxed_in": "r²SCAN", "starting_structure": "a calculated one from the Alexandria database"}, "values": {"filled_shells": {"Ba 5p": {"electrons_per_atom": 6.0, "centre_eV": -14.37, "lower_mark_eV": -15.1, "upper_mark_eV": -13.9}, "In 5s": {"electrons_per_atom": 1.5, "centre_eV": -4.81, "lower_mark_eV": -6.5, "upper_mark_eV": -3.4}, "In 5p": {"electrons_per_atom": 3.2, "centre_eV": -0.93, "lower_mark_eV": -4.6, "upper_mark_eV": -0.2}}, "states_at_the_fermi_level_per_eV_per_atom": 0.61, "mean_states_per_eV_per_atom_in_ranges_from_the_fermi_level": {"−1.5 to 0 eV": 0.96, "−0.3 to 0 eV": 1.15, "0 to 0.3 eV": 0.43, "0 to 1.5 eV": 0.91}, "shares_at_the_fermi_level_percent": {"Ba 5d": 51, "In 5p": 40, "In 5s": 1, "the rest": 8}, "states_at_the_fermi_level_per_eV_per_atom_of_its_element": {"Ba 5d": 0.49, "In 5s": 0.009, "In 5p": 0.68}}, "ground_state": {"method": "r²SCAN", "program": "our DFT code", "energy_above_hull_meV_per_atom": 46, "magnetic_order": "ferromagnetic", "kind_of_order_is_decided_in_this_method": false}, "notes_on_the_results": {"notes": ["Within 1.5 eV of the Fermi level the density of states, per eV and atom and averaged over about 0.1 eV, is highest (1.45) at +1.15 eV. Within 1.5 eV of the Fermi level it is lowest (0.38) at the lower end of that range.", "The remaining notes are on the crystal's structure and ground state.", "The magnetic order is undecided, since no order with opposed spins was tried. DFT often gives a metal weak moments that the real one lacks, so this one's may not be real."]}, "run_times": {"this_property": ["Our DFT code, r²SCAN single point with density of states, 8 runs (11 atoms, 704-point k-mesh for the density of states, spin-polarised): from 2.1 min (150 k-points) to 4.5 min (441 k-points) on 16 vCPUs (AMD EPYC), summing to 27 min.", "Of these, the runs added for the analysis of the shells (methods run: r²SCAN) used 3.3 vCPU-hours.", "Of these, the runs added for the analysis of the Fermi level (methods run: r²SCAN) used 3.9 vCPU-hours.", "A calculation may also rest on runs that weren't added for it."]}}